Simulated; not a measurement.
{"material": "amorphous Sb₂₁In₂₀Ge₆Se₅₃", "nominal_atomic_percent": {"Ge": 6.0, "In": 20.0, "Sb": 21.0, "Se": 53.0}, "how_its_cells_were_made": "A learned potential (a NEP) cooled 6 melts of about 100 atoms (starting temperature 1200 K) at 0.7 to 2.1 K/ps, under 0.3 GPa, and another, PET-MAD, annealed them. VASP, in r²SCAN+rVV10 without spin, then relaxed each glass's atoms and volume at 0 K. The melts were cooled under a load, which was chosen to bring six trial glasses near their measured densities. So fast a quench leaves more disorder than a real glass has, and the composition may really crystallise or unmix.", "remarks": ["Some of these results are doubtful; see the notes after them."], "cell": "Number 3 of 5. One cell's values scatter about the glass's.", "atoms_in_the_cell": {"Ge": 6, "In": 20, "Sb": 20, "Se": 52}, "structure": {"method": "A learned potential's quench, last relaxed in r²SCAN+rVV10 by our DFT code.", "cubic_cell_side_angstrom": 14.15, "positions_angstrom": {"Ge": [[11.2, 12.92, 7.29], [5.94, 8.72, 13.88], [1.09, 4.71, 6.76], [5.07, 7.54, 10.37], [6.97, 12.53, 1.32], [12.79, 5.63, 9.96]], "In": [[11.43, 3.41, 0.7], [13.58, 5.78, 3.27], [8.65, 8.33, 3.99], [2.45, 3.96, 10.23], [3.05, 10.51, 12.19], [7.16, 4.66, 10.05], [2.83, 7.47, 1.91], [1.88, 7.37, 9.19], [12.35, 9.07, 8.28], [12.65, 8.98, 1.73], [10.37, 5.61, 6.55], [3.37, 14.09, 11.39], [5.82, 0.79, 0.93], [1.09, 8.61, 5.35], [12.11, 1.56, 5.16], [4.65, 10.36, 4.53], [9.1, 7.94, 9.16], [0.77, 4.52, 14.02], [8.05, 1.76, 11.86], [9.38, 11.97, 10.29]], "Sb": [[6.14, 0.42, 4.71], [6.04, 4.8, 13.74], [10.44, 13.57, 13.41], [13.63, 1.83, 11.6], [6.84, 3.28, 1.95], [10.84, 12.05, 4.82], [7.72, 11.05, 6.74], [9.78, 2.2, 8.46], [0.0, 12.52, 12.88], [3.37, 13.98, 3.94], [9.2, 9.93, 13.85], [2.49, 2.16, 5.38], [9.12, 3.6, 3.7], [1.7, 0.97, 7.95], [2.0, 11.14, 8.67], [4.26, 3.9, 3.14], [9.61, 12.05, 1.57], [5.79, 13.2, 7.27], [7.06, 6.96, 1.38], [13.65, 12.15, 4.03]], "Se": [[5.38, 1.55, 12.61], [12.53, 0.68, 7.59], [12.28, 4.22, 5.38], [10.24, 5.27, 2.08], [5.46, 11.02, 0.25], [13.99, 10.47, 6.76], [8.35, 4.45, 12.39], [6.79, 6.75, 8.6], [0.32, 7.21, 0.96], [5.02, 2.84, 5.7], [3.2, 5.28, 7.99], [11.47, 7.87, 10.5], [13.39, 0.58, 14.01], [11.82, 11.59, 9.17], [3.05, 8.99, 7.54], [10.26, 8.29, 6.78], [7.23, 2.21, 9.19], [13.79, 6.73, 7.73], [13.79, 3.43, 2.07], [14.08, 0.52, 3.78], [12.6, 4.33, 12.71], [4.34, 11.77, 10.31], [7.0, 8.13, 11.83], [8.03, 13.21, 12.22], [1.9, 2.52, 12.47], [0.69, 13.61, 10.57], [12.95, 11.53, 1.51], [6.33, 8.98, 5.95], [2.41, 9.82, 3.29], [1.8, 6.16, 4.56], [3.62, 12.12, 6.29], [10.06, 4.9, 9.02], [10.57, 1.59, 10.83], [0.26, 2.99, 8.85], [10.93, 10.82, 12.19], [2.48, 12.65, 13.68], [12.63, 8.09, 4.2], [10.64, 7.98, 0.49], [4.75, 5.13, 11.17], [9.02, 13.61, 8.11], [3.6, 8.24, 13.39], [7.67, 10.23, 9.29], [3.21, 5.08, 0.69], [3.43, 1.58, 1.88], [0.97, 9.72, 10.68], [6.65, 11.88, 3.66], [5.19, 7.03, 3.14], [8.13, 5.45, 5.2], [1.01, 6.08, 11.27], [9.98, 0.29, 4.37], [9.49, 1.66, 0.46], [3.79, 1.62, 9.31]]}}, "density": {"method": "The volume that VASP's r²SCAN+rVV10 gave after the learned potential's quench.", "known_error": "It was about 4% under the measured density in 32 chalcogenide glasses and films.", "g_per_cm3": 5.44}, "thermal_conductivity": {"method": "Calculated by the harmonic theory of Allen and Feldman, in r²SCAN+rVV10 without spin, by our plane-wave PAW DFT code. That relaxed the cell's atoms again at its volume, to 0.003 eV/Å, and found its force constants by perturbation theory, at 300 eV and Γ. They were interpolated to 4×4×4 wavevectors, with the long-ranged forces of the Born charges. A mode's diffusivity sums its couplings to the others by the heat flux, and we gave that sum's delta function a Gaussian's standard deviation of 0.39 meV, which is four spacings of the lower half of the modes. The modes have Bose–Einstein statistics, and the structure is frozen at every temperature. Anharmonicity, the long free paths of sound waves, any electrons' heat and a film's interfaces are left out.", "known_error": "It usually reads low, and it failed its check on changes. For about 35 chalcogenide glasses and films at room temperature, it gave a median of about 0.75 of the measured value, and 0.6 to 1.15 for eight in ten. Most bulk selenides read about 0.7, as did Ge₂Sb₂Te₅, the best-measured film, while one laboratory's films and two Te-rich glasses mostly read high. It followed the changes among bulk Ge–Ga–Se glasses, but among like tellurides it did worse than assuming none. Other temperatures are unchecked, and many such glasses soften or crystallise below 600 K.", "at_300_k_w_per_m_k": 0.211, "along_x_y_and_z_at_300_k_w_per_m_k": [0.182, 0.236, 0.215], "by_temperature_w_per_m_k": {"100 K": 0.186, "150 K": 0.201, "200 K": 0.207, "250 K": 0.209, "300 K": 0.211, "400 K": 0.213, "500 K": 0.213, "600 K": 0.214}}, "dielectric_response": {"method": "Perturbation theory in r²SCAN+rVV10 by our DFT code, on one shifted k-point, with the ions' part from the harmonic modes at Γ. One soft mode can dominate that part in a cell.", "known_error": "These weren't checked against measurements, and defect levels in a quenched cell's gap can inflate them. In 99 chalcogenide cells the electronic constant was a median 6% above that of a method in VASP, and the static one 9%. In this cell, the program warned that the k-points may be too few for this response.", "electronic_dielectric_constant": 11.0, "static_dielectric_constant": 35.6, "mean_born_charges_e": {"Ge": 2.41, "In": 3.25, "Sb": 1.99, "Se": -2.3}}, "notes_on_the_results": {"remarks": ["3 of the 6 melts showed Bragg peaks at first, and ended amorphous only when cooled again, faster.", "1 of the 6 melts ended with crystallites or stacked layers, and is left out."]}, "run_times": ["r²SCAN+rVV10 relaxation, perturbation theory with a field and Allen–Feldman sums in our DFT code (98 atoms): 915 s on 16 vCPUs (AMD EPYC)."]}